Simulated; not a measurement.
{"formula": "Li2IrO3", "space_group": "C2/m", "property": "the elastic constants, and the bulk, shear and Young's moduli", "method": {"name": "small strains, starting from the crystal as relaxed in r²SCAN", "program": "our DFT code", "run_in": "r²SCAN", "as_run": ["Our DFT code strained the relaxed crystal, in r²SCAN."], "in_general": "The cell is strained slightly along each independent direction, its atoms are relaxed, and the elastic constants are read from the stresses, in the ground state's own method and magnetic order. The moduli are Hill's means for a dense polycrystal at 0 K. They say how a perfect crystal gives at first, and nothing of when it yields or breaks. Our DFT code, VASP or ABINIT gives the forces and stresses, and our own scripts fit the constants to them. Outside our DFT code they also relax the atoms, and they correct VASP's stress for its cutoff."}, "notes": ["Our DFT code strained the relaxed crystal, in r²SCAN."], "caution": "Some of these results are doubtful; see the notes after them.", "values": {"bulk_modulus_in_GPa": null, "shear_modulus_in_GPa": null, "Young's_modulus_in_GPa": null}, "structure": {"cell": {"a": 5.051, "b": 8.872, "c": 5.097, "beta": 108.97}, "sites": [["Li", "2a", 0, 0, 0], ["Li", "2d", 0, 0.5, 0.5], ["Li", "4g", 0, 0.3426, 0], ["Ir", "4h", 0, 0.17, 0.5], ["O", "4i", 0.2334, 0, 0.7318], ["O", "8j", 0.25, 0.1702, 0.2613]], "relaxed_in": "r²SCAN", "starting_structure": "a calculated one from the Open Quantum Materials Database"}, "notes_on_the_results": {"notes": ["Stiffness: a strain of about 1% moves atoms by up to 0.07 Å, which gains up to 14 meV per atom, so the crystal is unstable or nearly so, and there are no reliable elastic constants.", "A linear fit to the stresses all the same gives, in GPa, C₁₁ = −17.1, C₁₂ = 103, C₁₃ = 54.6, C₂₂ = 213, C₂₃ = 71.1, C₃₃ = 198, C₄₄ = 53.5, C₅₅ = 54.2, C₆₆ = −25.9, C₁₅ = 4.7, C₂₅ = −5.2, C₃₅ = 0.3, C₄₆ = −2.0 (atoms relaxed under strains of about 1%, x along a and y in the plane of a and b, averaged over magnetic domains). By those the crystal would be mechanically unstable. These numbers may be far off, and don't count as results."]}, "run_times": {"this_calculation": ["Our DFT code, r²SCAN relaxation in a fixed cell for the elastic constants, 15 runs (24 atoms, 726 k-points, spin-polarised): from 72 s (1 step) to 7.7 min (6 steps) on 16 vCPUs, summing to 72 min.", "Our DFT code, r²SCAN single point for the elastic constants (24 atoms, 726 k-points, spin-polarised): 1.8 min on 16 vCPUs (AMD EPYC).", "Together these used 20 vCPU-hours."]}}